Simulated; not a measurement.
{"formula": "SrCuBi", "space_group": "P6_3/mmc", "property": "dilute substitutional solute", "of": {"solute": "Si"}, "method": {"name": "r²SCAN+rVV10 supercell, relaxed in a fixed cell and corrected for its strain", "program": "dft", "known_error": "In pure non-magnetic metals, plain r²SCAN missed 22 measured heats of solution by 0.13 eV on average and up to 0.5, 32 changes of volume by 0.6 Å³ and up to 3.8, with transition metals' the worst, and 18 bindings with a vacancy by 0.07 eV and up to 0.2, and all three heats at saturation were 0.3 to 0.7 eV too high; no compound was checked."}, "notes": ["One atom of Si took the place of one of Bi or Cu or Sr in a supercell of 48 atoms that repeats every 11.9 Å, and the atoms were relaxed in the fixed cell. Each of three unlike sites was calculated.", "The values leave out spin–orbit coupling."], "caution": "Some of these results are doubtful; see the notes after them.", "structure": {"cell": {"a": 4.61, "c": 8.85}, "sites": [["Sr", "2a", 0, 0, 0], ["Cu", "2c", "1/3", "2/3", 0.25], ["Bi", "2d", "1/3", "2/3", 0.75]], "relaxed_in": "r²SCAN+rVV10", "starting_structure": "a calculated one from the Materials Project"}, "values": {"replaces": "Bi", "heat_of_solution_from_its_element_eV": 0.37, "chemical_potential_of_the_replaced_atom_for_that_heat_from_its_element_eV": -0.19, "heat_of_solution_at_saturation_eV": 0.81, "change_of_volume_Å3_per_solute_atom": -16.6}, "ground_state": {"method": "r²SCAN+rVV10", "program": "dft", "energy_above_hull_meV_per_atom": 40, "magnetic_order": "none"}, "notes_on_the_results": {"notes": ["Its heat of solution on Bi is 0.37 eV, counted from Si (space group Fd-3m). By these energies the host lies above a mixture of other phases, and so can't grow in equilibrium. The conditions that those would set stand in for its growth, with a chemical potential, counted from the element at 0 K, of −0.19 eV for Bi. The heat would be 1.49 eV on Cu and 2.80 eV on Sr. At saturation the heat on Bi is 0.81 eV, with chemical potentials, counted from the elements at 0 K, of −0.44 eV for Si and −0.19 eV for Bi, in equilibrium with elemental Cu, solid Sr₁₁Bi₁₀ from the Materials Project, solid Sr₂Bi₃ from the Materials Project and solid Cu₄Si from our own calculations. That heat depends on how stable solid Cu₄Si really is, for which only a predicted structure was used. The higher the heat at saturation, the less dissolves. The host lies 40 meV per atom above its competing phases of other formulas, and is taken as level with them for the chemical potentials, which is a convention: setting them by the host and some of those phases could move a heat by many times that much.", "With the Si on Bi, relaxing moves the nearest atoms: 3 Cu by 0.31 Å inwards. The Si stays on the site, and as nearest neighbours has 3 Cu at 2.36 Å. By the cell's stress and the host's bulk modulus, each atom of Si would shrink the crystal by 16.6 Å³, or 61% of a mean atom's volume. For the fixed cell's strain, 0.02 eV has been taken off its energy there. For a large misfit, larger cells changed the heats by up to 0.2 eV in our three tests, and may change them by more. This state has no moments, and no run started with one on the solute.", "On Cu the Si would change the volume by +7.1 Å³, and has 3 Bi at 2.83 Å and 2 Sr at 3.37 Å. On Sr it would change the volume by −6.6 Å³, ends 0.91 Å off the site, and has 1 Cu at 2.44 Å and 1 Bi at 2.93 Å.", "No site between the atoms was calculated. Each cell was relaxed again after the Si had been pushed 0.3 Å off its place, so that no symmetry could hold it. That lowered the cell's energy by 0.34 eV for the lone Si on Sr, and the results above are for that form. A lower form may still have been missed. Zero-point motion and the entropy of vibrations are left out.", "Only the neutral solute was calculated. The host's bands only touch or overlap slightly, so the real crystal may have a gap, and a charged solute may then cost less.", "The remaining notes are on the crystal's structure and ground state.", "The ground state's bands, in r²SCAN+rVV10, touch or overlap only slightly, and that functional can close a real gap.", "Spin–orbit coupling takes the ground state's density of states at the Fermi level from 0.01 to 0.10 per eV per atom."]}, "run_times": {"this_property": ["Choice of a supercell: 3 s on 16 vCPUs (AMD EPYC).", "r²SCAN+rVV10 single point (6 atoms, 1,000 k-points): 18 s on 4 vCPUs (AMD EPYC 9R45).", "r²SCAN+rVV10 single point, 2 runs (6 atoms, 1,000 k-points): 23 to 24 s each on 4 vCPUs (AMD EPYC).", "r²SCAN+rVV10 single point, 8 runs (48 atoms): from 45 s (16 k-points, spin-polarised) to 4.5 min (5×5×5 k-mesh) on 16 vCPUs, summing to 16 min.", "r²SCAN+rVV10 relaxation in a fixed cell, 10 runs (48 atoms, 16 k-points): from 31 s (4 steps) to 1.8 min (9 steps) on 16 vCPUs, summing to 9.6 min.", "Together these used 6.8 vCPU-hours.", "Its runs, timed or not, include those on the perfect crystal, but not any shared ones behind its elements' energies and its competing phases."]}}